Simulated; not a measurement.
{"formula": "Cr5S8", "space_group": "C2/m", "property": "orbital make-up of the electronic states", "method": {"name": "r²SCAN, with Löwdin's projections of the states", "program": "our DFT code", "known_error": "In our tests on 61 crystals, our DFT code and VASP agreed within 0.05 eV on a centre and 1 point on a share nine times in ten, but another choice of orbitals often changes a share by 10 to 60% of itself, and typically moves a centre by 0.1 eV, or by 0.3 for an early metal's d and 0.7 for a metal's p."}, "notes": ["Our DFT code projects the states on free atoms' orbitals, made orthogonal by Löwdin's method, and our own script averages over energy, so counts and shares are approximate.", "A shell's centre is the mean energy of the middle 80% of its filled states, over all its element's atoms, and its marks are the means around their 10% and 90% points. Its count includes its share of the bonds, so a formally empty shell has one too.", "Energies are from the Fermi level, and states are counted down to −17 eV. A shell may have gaps between its marks, so its centre is a mean and needn't be a level. Weight in a distant band can pull a mark far out, and the centre too.", "Densities of states are of both spins, and are converged to about 5%, except beside narrow peaks and in dips. Those at the Fermi level are averaged over about 0.1 eV, so beside a steep edge they take in its tail.", "The rest of the states lies in shells that aren't named, such as most elements' outer s, or in no orbital, as between the atoms. Most metals' empty p shells aren't projected on, so their neighbours' counts and shares take in part of that weight.", "The remaining notes are on the crystal's structure and ground state.", "Without a U, r²SCAN can turn an insulating sulfide or selenide with moments into a metal, as r²SCAN did GaV₄S₈ in our tests, though most such metals had no gap in HSE06 either.", "r²SCAN can give a metal moments that are too large, or that the real one lacks, and can choose the wrong order.", "r²SCAN's large moments on Cr made several metals' volumes over 5% too large in our tests."], "caution": "The crystal's structure or ground state is in some doubt; see the notes after the results.", "values": {"filled_shells": {"Cr 3d": {"electrons_per_atom": 4.7, "centre_eV": -2.42, "lower_mark_eV": -5.8, "upper_mark_eV": -0.8}, "S 3p": {"electrons_per_atom": 4.6, "centre_eV": -3.16, "lower_mark_eV": -5.2, "upper_mark_eV": -1.0}}, "states_at_the_fermi_level_per_eV_per_atom": 0.2, "mean_states_per_eV_per_atom_in_ranges_from_the_fermi_level": {"−1.5 to 0 eV": 0.72, "−0.3 to 0 eV": 0.28, "0 to 0.3 eV": 0.24, "0 to 1.5 eV": 0.21}, "shares_at_the_fermi_level_percent": {"S 3p": 55, "Cr 3d": 41, "the rest": 4}, "states_at_the_fermi_level_per_eV_per_atom_of_its_element": {"Cr 3d": 0.21, "S 3p": 0.18}}, "structure": {"cell": {"a": 10.974, "b": 6.869, "c": 8.033, "beta": 131.8}, "sites": [["Cr", "2a", 0, 0, 0], ["Cr", "4h", 0, 0.2724, 0.5], ["Cr", "4i", 0.2663, 0, 0.006], ["S", "4i", 0.0207, 0, 0.3224], ["S", "4i", 0.458, 0, 0.6721], ["S", "8j", 0.213, 0.239, 0.1702]], "relaxed_in": "r²SCAN", "starting_structure": "a calculated one from the Materials Project"}, "ground_state": {"method": "r²SCAN", "program": "our DFT code", "energy_above_hull_meV_per_atom": 29, "magnetic_order": "ferrimagnetic", "kind_of_order_is_decided_in_this_method": false}, "notes_on_the_results": {"notes": ["Within 1.5 eV of the Fermi level the density of states, per eV and atom and averaged over about 0.1 eV, is highest (1.05) at −1.10 eV. Unaveraged, it is under 0.002, as in a gap or a very light band, from about +0.33 to +0.73 eV.", "The remaining notes are on the crystal's structure and ground state.", "Learned potentials relaxed some other structures of this formula and put them higher, and DFT didn't calculate them, so one may still be lower.", "The magnetic order is undecided, since the lowest states are too close to rank with confidence.", "Against the structure on which the magnetic orders were first compared, the lowest one's relaxation strains the crystal by up to 1.8% and shifts atoms by up to 0.06 Å."]}, "run_times": {"this_property": ["Our DFT code, r²SCAN single point with density of states (13 atoms, 7×7×7 k-mesh, 13×13×13 k-mesh for the density of states, spin-polarised): 81 s on 16 vCPUs (AMD EPYC)."]}}